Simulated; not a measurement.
{"formula": "La2RuGe", "space_group": "P2_1/m", "property": "optical response and colour of a metal", "method": {"name": "r²SCAN", "program": "dft", "known_error": "In our tests on 21 metals, its reflectance near 633 nm missed the measured one by 4 percentage points in the median, but by 19 to 28 in copper, TiN and AuAl₂, and in an earlier test by 38 in VN."}, "notes": ["The spectrum is that of independent particles, without local fields or spin–orbit coupling. The free electrons' damping isn't calculated, but taken as 0.1 eV. The transitions between bands are smeared by 0.1 eV, and their lifetimes, which would smooth peaks and dips, are left out.", "A reflectance is a flat surface's at normal incidence, and the colour is that of its mirror reflection in daylight. They and ε are means over polarisations. The film is free-standing and has that mean ε, and the sunlight is AM1.5G. The sphere is far smaller than the wavelength, and a value for a range is a mean over photon energy.", "r²SCAN misplaces the f levels of La, so the transitions from or to them are unreliable.", "The lowest plasmon is taken as the first energy at which ε₁ rises through zero with an ε₂ under 2, or under 5 if that zero is sharp. The strongest peak of energy loss can lie far higher. Over 8 eV ε₁ often grazes zero, so the plasmon can be many eV wide, and another zero could have counted. Its energy hasn't been tested against measurement."], "values": {"unscreened_plasma_energy_of_free_electrons_eV": 2.82, "least_unscreened_plasma_energy_over_polarisations_eV": 2.19, "polarisation_of_plasmon_and_onset": "in the direction in which the crystal conducts best", "lowest_plasmon_eV": 12.03, "interband_onset_eV": null, "reflectance_percent": {"450 nm": 51, "550 nm": 51, "633 nm": 53, "650 nm": 53}, "permittivity_at_633_nm": {"ε1": 0.2, "ε2": 18}, "interband_ε2": {"0.5 eV": 76, "0.75 eV": 49, "1 eV": 38, "1.25 eV": 29, "1.5 eV": 23, "2 eV": 18, "3 eV": 16, "5 eV": 7.2}, "colour_CIELAB": {"L*": 77, "a*": 1, "b*": 0, "C*": 1}, "sunlight_absorbed_by_an_opaque_piece_percent": 43, "daylight_through_a_10_nm_film_percent": 25, "width_of_hyperbolic_range_eV": 0.0, "absorption_of_a_small_sphere_in_water_um2_per_um3": {"400 to 700 nm": 14, "700 to 1350 nm": 5.5}, "mean_interband_ε2_from_800_to_2500_nm": 40}, "structure": {"cell": {"a": 6.245, "b": 3.885, "c": 8.983, "beta": 110.06}, "sites": [["La", "2e", 0.1937, 0.25, 0.411], ["La", "2e", 0.72, 0.25, 0.9488], ["Ru", "2e", 0.1134, 0.25, 0.7844], ["Ge", "2e", 0.6604, 0.25, 0.2851]], "relaxed_in": "r²SCAN", "starting_structure": "a calculated one from the Alexandria database"}, "ground_state": {"method": "r²SCAN", "program": "dft", "energy_above_hull_meV_per_atom": 97, "magnetic_order": "none"}, "notes_on_the_results": {"notes": ["The free electrons' plasma energy is 2.82 eV (3.2 along b, 2.9 at 35° from c and 2.2 at 15° from a). The plasmon is given for light polarised in the direction in which the crystal conducts best. With the transitions between bands, the lowest plasmon lies at 12.03 eV, where that polarisation's ε₁ rises through zero and ε₂, with the free electrons' part, is 1.1.", "For light polarised in the direction in which the crystal conducts best, the ε₂ of the transitions between bands is already over 1 at 0.3 eV, the lowest energy that is looked at, so no onset is given. A clear window, in which it stays under 1 just above the plasmon, is looked for only where the plasmon lies under 5 eV.", "At 633 nm, by axis, ε is −8.6 + 21i along b, 2.8 + 18i at 51° from a and 6.3 + 17i at 31° from c. Depending on the polarisation, the reflectance runs from 46 to 63%, a contrast of 17 points.", "The absorption of a small sphere of it in water has no strong, clear peak between 0.5 and 5 eV, but rises to 76 μm² per μm³ by 5 eV. The sphere's plasmon needs ε₁ near −3.5 and a small ε₂.", "From 0.99 eV to 3.03 eV, ε₁ is negative for one polarisation and positive for another, and that is the widest of several such stretches. But to count as hyperbolic it has to be larger in size than ε₂ in both, and no such range is 0.05 eV wide. Within that stretch it comes nearest at 1.92 eV, where ε is −8.6 + 22i along b and 6.4 + 16i at 33° from c."]}, "run_times": {"this_property": ["r²SCAN single point with independent-particle optics (8 atoms, 288 k-points, 144-point k-mesh for the optics, 169 bands, k·p interpolation between the k-points): 2.6 min on 4 vCPUs (AMD EPYC)."]}}